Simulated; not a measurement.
{"formula": "Mg4Ta2O9", "space_group": "P-3c1", "property": "the electronic and static permittivities, Born charges and optical vibrations at Γ", "method": {"name": "the dielectric response, starting from the crystal as relaxed in r²SCAN+D3", "program": "our DFT code", "run_in": "r²SCAN+D3", "as_run": ["Our DFT code calculated the response to a field and the vibrations at Γ by perturbation theory in r²SCAN+D3, for the relaxed crystal."], "by_quantity": ["birefringence: r²SCAN+D3, of the electrons alone, at long wavelengths; in size", "refractive index: r²SCAN+D3, of the electrons alone, at long wavelengths"], "in_general": "Perturbation theory gives the electronic permittivity and, except in most magnets, the Born charges. Where it can't take the ground state's functional, another stands in. Harmonic vibrations give the ions' part. Against measurements, r²SCAN's electronic permittivity was typically 5% off (HSE06's 2%), at worst 31% high or 66% low, and the top frequency 3%. Across 120 crystals, r²SCAN's static permittivity was typically 4% off below 20, and 21% above. Our DFT code gives the electrons' response and force constants. A repeat uses VASP. Our own scripts take slopes where runs give only forces or Berry phases, impose symmetry and sum rules, find the modes, and apply Gonze and Lee's formulas."}, "notes": ["Our DFT code calculated the response to a field and the vibrations at Γ by perturbation theory in r²SCAN+D3, for the relaxed crystal."], "structure": {"cell": {"a": 5.138, "c": 13.975}, "sites": [["Mg", "4d", "1/3", "2/3", 0.0162], ["Mg", "4d", "1/3", "2/3", 0.3095], ["Ta", "4c", 0, 0, 0.1425], ["O", "6f", 0.2891, 0, 0.25], ["O", "12g", 0.0285, 0.3475, 0.9154]], "relaxed_in": "r²SCAN+D3", "starting_structure": "a measured one from the Crystallography Open Database"}, "values": {"electronic_permittivity": 3.59, "static_permittivity": 11.6, "refractive_index": 1.896, "birefringence": 0.02, "lowest_optical_vibration_at_Γ_in_cm⁻¹": 78, "highest_vibration_at_Γ_without_the_longitudinal_shift_in_cm⁻¹": 825, "highest_vibration_at_Γ_with_the_longitudinal_shift_in_cm⁻¹": 825}, "notes_on_the_results": {"notes": ["Electronic permittivity ε∞, with the ions held: 3.62 in the plane of a and b and 3.54 along c, with a mean of 3.59. Well below the gap and above the vibrations, the mean gives a refractive index of 1.896, and the birefringence is 0.020, with the lower index for a field along c.", "Born charges in e, as means over directions: Mg1 +2.45, Mg2 +2.08 (principal values +1.58, +2.33 and +2.33), Ta +5.17, O1 −2.14 (principal values −2.66, −2.36 and −1.38), O2 −2.16 (principal values −3.54, −1.62 and −1.33).", "Static permittivity, with the ions free and the cell held: 11.1 in the plane of a and b and 12.6 along c, with a mean of 11.6. Of the 8.04 that the ions add to the mean, 1.63 comes from the vibration at 296 cm⁻¹ (kinetic energy 75% O and 19% Mg), 1.22 from that at 306 cm⁻¹ (61% O and 38% Mg) and 0.82 from that at 391 cm⁻¹ (80% O and 20% Mg). The polar vibrations' mean frequency, weighted by what each adds and taken over inverse squares, is 352 cm⁻¹. That leaves out those under 197 cm⁻¹, which together add only 0.08.", "Optical vibrations at Γ, without the longitudinal shift, run from 78 to 825 cm⁻¹, and number 87. The lowest one's kinetic energy is 71% Ta, 16% O and 13% Mg, and the highest one's 97% O. With the field that a long polar wave brings, the polar vibrations reach 815 cm⁻¹ at most, so the highest frequency is still the 825 of one that isn't polar."]}, "run_times": {"this_calculation": ["Our DFT code, r²SCAN+D3 DFPT Γ-point phonons, permittivity and Born charges with their ground state (30 atoms, 36 k-points, 36-point k-mesh for the field's response in a reduced basis): 5.1 min on 16 vCPUs (AMD EPYC)."]}}